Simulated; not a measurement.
{"formula": "TiB2", "space_group": "P6/mmm", "property": "relaxed structure and ground state", "method": {"name": "PBEsol", "program": "VASP 6.6.1", "in_general": "The crystal is relaxed with density functional theory in VASP, a plane-wave PAW code, using PBEsol, a GGA functional, with spin. DFT starts from a learned potential's guess (PET-MAD or PET-OMat) where that lies near the starting structure, and from the starting structure too where the guess goes far. A few collinear magnetic orders are tried wherever a moment survives, and the relaxation keeps the starting symmetry unless such an order lowers it. All this is at 0 K, for perfectly ordered crystals, without zero-point energy, spin–orbit coupling, a Hubbard U or long-range dispersion forces. VASP gives the energies, forces and stresses, and our own optimiser moves the atoms and the cell, with the stress corrected for the finite cutoff."}, "structure": {"cell": {"a": 3.017, "c": 3.186}, "sites": [["Ti", "1a", 0, 0, 0], ["B", "2d", "1/3", "2/3", 0.5]], "relaxed_in": "PBEsol", "starting_structure": "a measured one from the Crystallography Open Database", "before_relaxation": {"space_group": "P6/mmm", "cell": {"a": 3.029, "c": 3.228}, "sites": [["Ti", "1a", 0, 0, 0], ["B", "2d", "1/3", "2/3", 0.5]]}}, "values": {"volume_Å3_per_atom": 8.37, "density_g_per_cm3": 4.6, "formation_energy_eV_per_atom": -1.125, "band_gap_eV": 0.0, "magnetic_order": "none"}, "measured": ["Measured at an unlisted temperature: a = 3.029 Å and c = 3.228 Å (Möhr et al., Zeitschrift für anorganische und allgemeine Chemie, 1996; COD 2002799). The relaxed volume is 2.1% smaller."], "notes_on_the_results": {"notes": ["Relaxed TiB₂: space group P6/mmm, 3 atoms in the primitive cell, 8.37 Å³ per atom, 4.60 g/cm³", "Neighbours: Ti has 12 B at 2.36 Å and 8 Ti (6 at 3.02 and 2 at 3.19 Å). B has 3 B at 1.74 Å and 6 Ti at 2.36 Å.", "Formation energy: −1.125 eV per atom, from ω-Ti (space group P6/mmm; PBEsol puts this form 14 meV per atom lower than hcp Ti) and α-rhombohedral B (space group R-3m).", "Magnetism: no moments. No lower state came from starting with parallel spins.", "Band gap (PBEsol): none, so it is a metal. Its electrons could fill whole bands, but these overlap the next by at least 0.85 eV. The density of states at the Fermi level, averaged over about 0.1 eV, is 0.13 per eV per atom."]}, "run_times": {"this_calculation": ["VASP, PBEsol single point, 3 runs (3 atoms, light settings): from 8 s (6×6×6 k-mesh, spin-polarised) to 15 s (1,210 k-points, spin-polarised) on 16 vCPUs, summing to 31 s.", "The learned potential PET-OMat, finite-difference Hessian to precondition DFT's relaxation, 2 runs (3 atoms): 14 s each on 4 vCPUs (Intel Xeon).", "VASP, PBEsol relaxation, 2 runs (3 atoms, 3 steps): 17 s (900 k-points) and 33 s (5,100 k-points) on 16 vCPUs.", "VASP, PBEsol single point with band energies (3 atoms, 2,028 k-points, bands at 1,456 k-points): 37 s on 16 vCPUs (AMD EPYC).", "Together these used 33 vCPU-minutes."]}}